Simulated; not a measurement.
{"formula": "Mn2NbO3(PO4)", "space_group": "Cm", "property": "lattice thermal conductivity", "of": {"temperature_K": 600}, "method": {"name": "the phonons' Boltzmann equation with three-phonon, four-phonon and isotope scattering but none by spins, and wave-like tunnelling between branches, on forces from r²SCAN+U", "program": "The DFT code, phono3py 4.13 and FourPhonon 1.3, with our own scripts for the force constants", "known_error": "In our tests near 300 K, some in PBEsol, crystals that were too anharmonic for this method or had imaginary modes came out at 0.3 to 4 times the measured value."}, "notes": ["The crystal is taken as perfectly ordered, and any mixing of its elements on one kind of site, as in a solid solution, would usually lower the conductivity, and greatly if their masses differ widely.", "The forces are those of the antiferromagnetic state that was calculated, at 0 K. Heat that the spins carry is left out, and so is their scattering of phonons. That scattering would lower the lattice's part, above all where the spins are disordered. In our test at 300 K, MnF₂, MnO and MnTe, and NiO and Fe₂O₃ with a U, came out at 0.7 to 1.4 times their measured conductivities, but Cr₂O₃ at 3.4 times.", "An element's sites are numbered in the order in which the structure lists them.", "Wavevectors q are in the reciprocal axes of the conventional cell.", "The remaining notes are on the crystal's structure and ground state.", "In our tests on oxides of divalent Mn or Ni, the gap in r²SCAN with a U was mostly too narrow, by up to 1.8 eV.", "r²SCAN+U can choose the wrong magnetic order, or give one to a crystal that really has none."], "caution": "Some of these results are doubtful; see the notes after them.", "values": {"conductivity_W_per_m_K": null}, "structure": {"cell": {"a": 6.532, "b": 8.741, "c": 5.048, "beta": 102.16}, "sites": [["Mn", "4b", 0, 0.1947, 0], ["Nb", "2a", 0.2504, 0, 0.5853], ["P", "2a", 0.7302, 0, 0.3962], ["O", "2a", 0.1207, 0, 0.2209], ["O", "2a", 0.5364, 0, 0.529], ["O", "2a", 0.9209, 0, 0.6405], ["O", "4b", 0.2277, 0.3548, 0.2252], ["O", "4b", 0.2596, 0.1767, 0.7864]], "relaxed_in": "r²SCAN+U (U = 1.7 eV on Mn)", "starting_structure": "a calculated one from the Open Quantum Materials Database"}, "ground_state": {"method": "r²SCAN+U", "program": "dft", "energy_above_hull_meV_per_atom": 31, "magnetic_order": "antiferromagnetic"}, "notes_on_the_results": {"notes": ["The conductivity isn't settled, since at 600 K the calculated widths of its phonons are on average 8.3% of their frequencies, and we trust this perturbation theory only up to 8%. The fitted force constants give no imaginary phonon.", "The solution itself came to 1.51 W/(m K), as a mean over directions. That and the figures below may be far off, and count as no values. In our tests, crystals that were too anharmonic mostly came out at 0.4 to 0.9 times their measured conductivities, but CuI at 4 times. The force constants were fitted to the forces in 70 randomly displaced supercells, with Born charges found by perturbation theory with PBEsol+U, on the crystal as relaxed in that, with a U of 3.9 eV on Mn.", "By direction, the solution came to 1.74 W/(m K) along a, 1.34 along b and 1.53 along c, and its principal values are 1.34, 1.38 and 1.81. The lowest lies along b.", "The heat capacity is 2.90 MJ/(m³ K). In displacements as large as classical thermal motion's, the cubic forces are 20% of the harmonic ones. The strongest bonds set that figure, which says little of a loosely held atom. Over all the modes, most of which carry little heat, the phonons' widths are on average 8.3% of their frequencies. Four-phonon collisions make 25% of the scattering of those that carry the heat.", "Half of the heat is carried by phonons below 66 cm⁻¹, and nine tenths below 290, in a spectrum that reaches 1107 and whose widest gap runs from 827 to 931. Half is carried by free paths of over 5.7 nm, in modes that hold 0.76% of the heat capacity. Half is carried by phonons that are faster than 2.9 km/s, and half by those that live longer than 1.6 ps. These medians follow whichever modes still carry the heat, so more scattering can raise them.", "By frequency, in steps of 100 cm⁻¹ from zero, the shares of the heat are 73, 13, 5, 3, 1, 0, 0 and 2%, with 3% above 800. By branch, counted from the lowest at each wavevector, the first 6 carry 29, 25, 20, 3, 2 and 1%, and the other 27 together 20%.", "These are the 8 modes with the largest shares of the heat on this mesh of 770 wavevectors, each with its number of equivalent wavevectors, its frequency, speed and lifetime, and their joint share: branch 1 at q = (1/7, 1/5, 0), ×4, 31 cm⁻¹, 3.5 km/s, 10 ps, 3.5%; branch 3 at q = (1/7, 1/5, 0), ×4, 69 cm⁻¹, 6.6 km/s, 2.1 ps, 2.5%; branch 1 at q = (0, 1/5, 1/11), ×4, 24 cm⁻¹, 2.5 km/s, 14 ps, 2.4%; branch 3 at q = (0, 0, 1/11), ×2, 36 cm⁻¹, 5.8 km/s, 5.7 ps, 2.4%; branch 3 at q = (1/7, 0, 0), ×2, 60 cm⁻¹, 7.7 km/s, 2.3 ps, 2.2%; branch 2 at q = (1/7, 0, −1/11), ×2, 30 cm⁻¹, 3.5 km/s, 12 ps, 2.1%; branch 3 at q = (0, 1/5, 0), ×2, 42 cm⁻¹, 5.2 km/s, 4.1 ps, 1.9%; branch 2 at q = (0, 1/5, 0), ×2, 29 cm⁻¹, 3.9 km/s, 6.6 ps, 1.7%. The modes nearest Γ also stand for the longer waves that the mesh misses, so their shares, and those of the lowest frequencies, depend on the mesh. The four-phonon rates are sampled at random, so the lifetime and share of a mode that is scattered mostly that way can be far off.", "It would be 24% higher without four-phonon scattering, the same with one isotope of each element, and the same by relaxation times. Tunnelling between modes gives 39% of it, or 0.59 W/(m K), which is left out of the shares of the heat above. Our own correction for the longest sound waves, which phono3py's mesh samples poorly, gives 9% of the conductivity. In grains of 100 nm, whose walls scatter every phonon, it is 1.41 W/(m K), or 93% as much. That includes 0.59 W/(m K) of tunnelling, which was calculated again with the walls' scattering added to the modes' widths. Of the heat in those grains, tunnelling aside, half is carried below 70 cm⁻¹ and nine tenths below 316, and the lowest three branches carry 71%. With tunnelling, the conductivity within such a grain is 1.65 W/(m K) along a, 1.24 along b and 1.42 along c. Tunnelling isn't calculated again for the mean values without four-phonon scattering and with one isotope of each element, but is held at 0.59 W/(m K).", "By the fitted force constants, the lowest optical mode at Γ is 102 cm⁻¹, with 42% of its kinetic energy on O (32% on O4), 39% on Mn and 16% on Nb; and the lowest mode of the waves that double the cell, at q = (1/2, 1/2, 1/2), is 64 cm⁻¹, with 43% of its kinetic energy on O (16% on O2 and 13% on O4), 27% on Mn and 20% on Nb. A mode can be low because its atoms are heavy, so these shares needn't show which atom is held most loosely.", "At 600 K its phonons are strongly damped. Heat then also shifts their frequencies, which is left out, and can change the value by a third or more.", "A separate calculation of its harmonic spectrum, by frozen waves, found no imaginary mode at its own wavevectors."]}, "run_times": {"this_property": ["Drawing of randomly displaced supercells: 2 s on 4 vCPUs (AMD EPYC).", "r²SCAN+U single point, 74 runs (spin-polarised): from 13 s (88 atoms, 2 k-points) to 65 s (110 atoms, 4 k-points) on 16 vCPUs (Intel Xeon), summing to 44 min.", "PBEsol+U single point (22 atoms, 36 k-points, spin-polarised): 40 s on 4 vCPUs (Intel Xeon).", "PBEsol+U single point (22 atoms, 147 k-points, spin-polarised): 26 s on 16 vCPUs (Intel Xeon).", "PBEsol+U relaxation (22 atoms, 36 k-points, spin-polarised, 6 steps): 19 s on 16 vCPUs (Intel Xeon).", "PBEsol+U single point with band energies, 3 runs (22 atoms, 147 k-points, spin-polarised): from 41 s (bands at 44 k-points) to 66 s (bands at 80 k-points) on 16 vCPUs (Intel Xeon), summing to 2.5 min.", "PBEsol+U DFPT permittivity and Born charges with their ground state (22 atoms, 36 k-points, further k-points of its own for the field's response, spin-polarised): 91 s on 16 vCPUs (Intel Xeon).", "phono3py and FourPhonon, phonon Boltzmann transport with three-phonon scattering and randomly sampled four-phonon processes, after a fit of force constants to given forces (11 atoms, 770 three-phonon q-points): 6.8 min on 16 vCPUs (AMD EPYC).", "Together these used 15 vCPU-hours."]}}